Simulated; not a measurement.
{"formula": "CsSmCdSe3", "space_group": "Cmcm", "property": "relaxed structure and ground state", "method": {"name": "revPBE+D3", "program": "our DFT code", "in_general": "The crystal is relaxed with density functional theory in our DFT code, a plane-wave PAW code, using revPBE+D3, with spin. That is revPBE, a GGA functional, with the D3(BJ) correction for dispersion forces. DFT starts from a learned potential's guess (PET-MAD or PET-OMat) where that lies near the starting structure, and from the starting structure too where the guess goes far. A few collinear magnetic orders are tried wherever a moment survives, and the relaxation keeps the starting symmetry unless such an order lowers it. All this is at 0 K, for perfectly ordered crystals, without zero-point energy, spin–orbit coupling or a Hubbard U.", "caveats": ["Holding 4f in the core can leave false steps in formation energy against La and Lu, which keep it in the valence. We haven't measured them in revPBE+D3. A frozen 4f shell overstates the lanthanides' contraction. In our r²SCAN tests against measured cells, insulators' volumes were typically 2% too large with Pr or Nd and 1 to 2% too small with Dy to Tm, against 0.5% too large with Y, La or Lu.", "Our PAW files hold the 4f electrons of Sm in the core, as those of a trivalent ion, so its 4f moments and levels are left out unless a method treats that shell by name."]}, "notes": ["Sm is calculated as trivalent, with its 4f electrons held in the core, so their moment and levels are left out. Its PAW file is pslibrary's, regenerated by Quantum ESPRESSO 7.5's atomic code with an added f projector that was set by agreement with VASP.", "Holding 4f in the core can leave false steps in formation energy against La and Lu, which keep it in the valence. We haven't measured them in revPBE+D3. A frozen 4f shell overstates the lanthanides' contraction. In our r²SCAN tests against measured cells, insulators' volumes were typically 2% too large with Pr or Nd and 1 to 2% too small with Dy to Tm, against 0.5% too large with Y, La or Lu."], "values": {"volume_Å3_per_atom": 31.58, "density_g_per_cm3": 5.54, "formation_energy_eV_per_atom": -1.342, "band_gap_eV": 2.17, "least_direct_gap_eV": 2.17, "magnetic_order_without_4f_moments": "none"}, "structure": {"cell": {"a": 4.272, "b": 15.9, "c": 11.157}, "sites": [["Cs", "4c", 0, 0.2562, 0.25], ["Sm", "4a", 0, 0, 0], ["Cd", "4c", 0, 0.5411, 0.25], ["Se", "4c", 0, 0.9378, 0.25], ["Se", "8f", 0, 0.3769, 0.5466]], "relaxed_in": "revPBE+D3", "starting_structure": "a measured one from the Crystallography Open Database", "before_relaxation": {"space_group": "Cmcm", "cell": {"a": 4.3, "b": 15.779, "c": 11.201}, "sites": [["Cs", "4c", 0, 0.2575, 0.25], ["Sm", "4a", 0, 0, 0], ["Cd", "4c", 0, 0.5407, 0.25], ["Se", "4c", 0, 0.9397, 0.25], ["Se", "8f", 0, 0.3783, 0.5488]]}}, "measured": ["Measured at 153 K: a = 4.300 Å, b = 15.779 Å and c = 11.201 Å (Mitchell et al., Inorganic Chemistry, 2003; COD 4313791). The relaxed volume is 0.3% smaller. In the measured cell, the relaxed fractional coordinates put every atom within 0.04 Å of its measured place."], "notes_on_the_results": {"notes": ["Relaxed CsSmCdSe₃: space group Cmcm, 12 atoms in the primitive cell, 31.58 Å³ per atom, 5.54 g/cm³", "Neighbours: Cs has 8 Se (2 at 3.59, 4 at 3.77 and 2 at 3.82 Å). Sm has 6 Se (4 at 2.94 and 2 at 2.96 Å) [SmSe₆ octahedron, angles 87 to 93°]. Cd has 4 Se (2 at 2.62 and 2 at 2.69 Å) [CdSe₄ tetrahedron, angles 105 to 120°]. Se1 has 2 Cd at 2.69 Å, 2 Sm at 2.96 Å and 2 Cs at 3.59 Å. Se2 has 1 Cd at 2.62 Å, 2 Sm at 2.94 Å and 3 Cs (2 at 3.77 and 1 at 3.82 Å). The shortest Sm–Cd distance is 3.57 Å.", "Formation energy: −1.342 eV per atom, from bcc Cs (space group Im-3m), rhombohedral Sm (space group R-3m), hcp Cd (space group P6_3/mmc) and trigonal Se (space group P3_121).", "Magnetism: no moments survive from a start with parallel spins. Sm's 4f moment is left out, since its 4f electrons are held in the core.", "Band gap (revPBE+D3): 2.17 eV, direct, at Γ."]}, "run_times": {"this_calculation": ["Our DFT code, revPBE+D3 single point, 2 runs (12 atoms): 27 s (120 k-points) and 40 s (24 k-points, spin-polarised) on 4 vCPUs (Intel Xeon).", "Our DFT code, revPBE+D3 relaxation (12 atoms, 24 k-points, 7 steps): 77 s on 4 vCPUs (Intel Xeon).", "Our DFT code, revPBE+D3 single point with band energies, 2 runs (12 atoms, 24 k-points): 8 s (bands at 4 k-points) and 19 s (bands at 49 k-points) on 4 vCPUs (AMD EPYC).", "s-dftd3, D3 dispersion energies at several volumes (12 atoms): 1 s on 4 vCPUs (Intel Xeon).", "Together these used 11 vCPU-minutes."]}}